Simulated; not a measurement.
{"formula": "Y4SbPSe2", "space_group": "P2/m", "property": "Bader charges", "method": {"name": "r²SCAN+rVV10, with Bader's analysis of the density", "program": "our DFT code", "known_error": "In our tests on over 100 crystals, our DFT code's and VASP's mean charges of an element differed by 0.01 e in the median, and by about 0.3 e at most, in perchlorates, where our DFT code's match a calculation with all the electrons."}, "notes": ["Sites are numbered by element in the order of the structure's list, and are given only where an element's atoms differ by 0.05 e or more.", "A Bader charge is not an oxidation state: in a salt it's usually smaller, and in an alloy it also counts how the atoms share the space.", "Our own script averages the atoms' charges, and gives any maximum of the density on a bond between two like atoms of a non-metal or metalloid to those atoms.", "Electrons between the atoms, as in an electride, count as an atom's unless the density has a maximum there.", "The values leave out spin–orbit coupling."], "values": {"mean_charges_e": {"Y": 1.75, "Sb": -1.81, "P": -2.07, "Se": -1.56}, "charges_of_unlike_sites_e": {"Se1": -1.51, "Se2": -1.61}, "mean_basin_volumes_Å3": {"Y": 16.0, "Sb": 38.3, "P": 31.9, "Se": 32.8}}, "structure": {"cell": {"a": 7.128, "b": 4.119, "c": 7.206, "beta": 109.37}, "sites": [["Y", "2m", 0.2375, 0, 0.7304], ["Y", "2n", 0.2485, 0.5, 0.2669], ["Sb", "1a", 0, 0, 0], ["P", "1f", 0, 0.5, 0.5], ["Se", "1e", 0.5, 0.5, 0], ["Se", "1g", 0.5, 0, 0.5]], "relaxed_in": "r²SCAN+rVV10", "starting_structure": "a calculated one from the Alexandria database"}, "ground_state": {"method": "r²SCAN+rVV10", "program": "our DFT code", "energy_above_hull_meV_per_atom": 39, "magnetic_order": "none"}, "run_times": {"this_property": ["Our DFT code, r²SCAN+rVV10 single point with Bader charges (8 atoms, 420 k-points): 14 s on 16 vCPUs (AMD EPYC)."]}}